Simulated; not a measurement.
{"material": "amorphous Ag₂₄Se₇₆", "family": "infrared chalcogenide glasses", "design": {"base": "Se", "second": "Ag", "second_percent": 24, "third": null, "third_percent": 0, "fourth": null, "fourth_percent": 0}, "nominal_atomic_percent": {"Ag": 24.0, "Se": 76.0}, "method": "One cell of this glass, which learned potentials quenched from the melt and DFT then relaxed. One cell's values scatter about the glass's. The melts were cooled under a load, which was chosen to bring six trial glasses near their measured densities. So fast a quench leaves more disorder than a real glass has, and the composition may really crystallise or unmix. VASP then calculated the cells in r²SCAN+rVV10 at one k-point, without spin. A learned potential proposes how the ions follow a strain or a field, and directions in which it slides are pinned. That can leave one cell's modulus a fifth too high. The moduli are Voigt's averages, an upper bound. Neighbours are counted within 0.4 Å of the sum of their covalent radii but not across four-membered rings, and their means are over the atoms. The mean bond length averages each kind of bond's median. The formation energy is from the elements' crystals and molecules, with no correction. The electrons' responses are plain r²SCAN's. The spectrum is of independent electrons on a finer mesh, with the empty bands raised by HSE06's shift. Tauc's line is fitted where α is 100,000 to 400,000 per cm. The index is at 1550 nm, from that spectrum alone. The index leaves out the defects' absorption, below the Tauc gap or under 0.25 eV in r²SCAN. A nearly gapless cell's index can be a fifth from the others'.", "check_against_measurements": {"summary": "Against measurements on chalcogenide films and glasses, this method's mean error, and its root-mean-square error in a change, were: density 3% low and 4% (32 cases, and 1 with no value); Young's modulus 14% low and 20% (32 cases); index 7% high and 11% (18 cases); dielectric constant κ 4% high and 24% (8 cases, and 2 with no value); Tauc gap 22% low and 29% (27 cases). Over amorphous materials of all sorts, they were 1% high and 2% for 50 bond lengths, and 1% high and 13% for 53 coordination numbers. Between like materials the Tauc gap did no better than predicting no change. There were too few cases to judge dielectric constant κ. No formation energy or thermal conductivity was compared.", "properties": {"density": {"bar": "met", "least_change_taken_as_resolved": "10%"}, "Young's modulus": {"bar": "missed, with an error in a change of 20%, against a bar of 13% and 44% for predicting no change", "least_change_taken_as_resolved": "22%"}, "refractive index": {"bar": "missed, with an error in a change of 11%, against a bar of 3.5% and 22% for predicting no change", "least_change_taken_as_resolved": "13%"}, "mean bond length": {"bar": "missed, with an error in a change of 2.7% among films, against a bar of 2% and 22% for predicting no change", "least_change_taken_as_resolved": "4%"}, "mean coordination number": {"bar": "missed, with an error in a change of 13% (15% among films), against a bar of 10% and 69% for predicting no change", "least_change_taken_as_resolved": "17%"}}, "failed": {"Tauc gap, between like materials": "an error in a change of 29%, against a bar of 9% and 24% for predicting no change"}}, "atoms_in_the_cell": {"Ag": 24, "Se": 76}, "density_g_per_cm3": 5.746, "youngs_modulus_gpa": 29.662, "mean_coordination": 3.42, "mean_bond_length_angstrom": 2.603, "formation_energy_ev_per_atom": 0.05, "bulk_modulus_gpa": 29.801, "shear_modulus_gpa": 11.117, "failures": [], "structure_from_the_learned_potential": {"cubic_cell_side_angstrom": 13.49, "positions_angstrom": {"Ag": [[5.187, 8.518, 3.728], [6.845, 4.43, 5.945], [9.516, 1.878, 9.758], [3.623, 7.031, 13.414], [8.236, 7.391, 1.134], [2.55, 11.594, 6.312], [3.024, 4.294, 8.546], [2.95, 9.401, 10.386], [4.939, 13.418, 5.832], [8.676, 6.234, 10.905], [0.181, 3.79, 4.125], [4.932, 1.172, 12.066], [11.877, 5.926, 3.162], [12.917, 3.414, 12.907], [6.203, 3.371, 8.765], [8.723, 0.633, 3.735], [12.58, 7.953, 13.345], [4.596, 11.432, 8.923], [13.216, 11.409, 1.233], [7.196, 5.448, 3.078], [4.465, 5.923, 2.321], [7.986, 11.309, 4.332], [12.386, 9.547, 10.532], [8.671, 2.949, 0.772]], "Se": [[5.574, 11.199, 3.367], [3.433, 3.44, 4.756], [12.194, 0.362, 1.814], [4.25, 5.311, 11.504], [9.939, 12.85, 10.381], [5.718, 10.849, 1.084], [0.404, 8.016, 7.561], [11.815, 5.575, 0.419], [0.127, 1.682, 7.195], [10.446, 2.502, 2.881], [9.716, 4.396, 6.233], [1.759, 11.338, 8.837], [4.109, 0.57, 9.567], [13.267, 10.716, 6.111], [9.95, 0.14, 6.354], [6.736, 11.752, 6.626], [5.599, 9.716, 7.224], [4.214, 2.08, 7.746], [5.167, 2.209, 3.346], [9.626, 11.922, 2.417], [12.034, 4.66, 9.454], [9.911, 11.333, 7.203], [7.088, 5.734, 8.229], [9.679, 4.378, 9.172], [11.287, 6.182, 6.381], [5.763, 13.38, 0.738], [13.183, 13.396, 11.469], [1.935, 9.596, 1.681], [4.542, 5.5, 4.925], [0.181, 2.216, 1.753], [2.508, 0.359, 5.069], [7.697, 12.141, 10.576], [12.525, 2.334, 9.242], [12.216, 2.087, 5.402], [1.23, 4.588, 6.489], [11.526, 10.704, 3.303], [1.096, 6.195, 3.21], [7.955, 9.978, 9.738], [5.727, 8.036, 1.179], [0.935, 7.868, 9.862], [8.83, 9.828, 13.325], [10.599, 2.273, 12.356], [9.486, 5.397, 13.425], [3.779, 9.363, 5.773], [0.168, 8.443, 2.717], [6.0, 3.652, 1.599], [12.095, 11.347, 8.117], [10.916, 13.468, 12.677], [4.835, 7.454, 10.249], [9.672, 4.548, 3.754], [2.045, 5.141, 1.304], [10.177, 7.866, 7.576], [6.84, 1.901, 5.117], [12.571, 12.419, 4.643], [1.69, 8.702, 12.974], [8.033, 0.339, 1.0], [10.25, 8.069, 2.714], [1.719, 0.066, 9.536], [3.366, 3.18, 12.931], [8.247, 1.257, 7.5], [2.011, 6.828, 6.359], [4.725, 10.921, 11.552], [6.923, 2.65, 11.221], [4.837, 6.521, 8.101], [2.373, 1.156, 1.522], [9.096, 8.76, 4.634], [3.326, 12.528, 12.459], [1.553, 2.935, 11.435], [2.294, 12.827, 2.936], [7.545, 8.661, 11.68], [11.154, 10.072, 12.826], [6.581, 4.753, 12.225], [0.468, 11.284, 12.136], [7.289, 7.298, 4.939], [1.502, 5.183, 10.486], [10.794, 7.527, 9.809]]}}, "structure_relaxed_by_dft": {"cubic_cell_side_angstrom": 13.541, "positions_angstrom": {"Ag": [[5.235, 8.808, 3.597], [6.8, 4.544, 5.932], [9.652, 1.693, 9.89], [3.646, 6.921, 13.495], [8.257, 7.431, 1.155], [2.875, 11.776, 6.38], [3.022, 4.22, 8.525], [2.714, 9.334, 10.486], [5.216, 13.512, 5.82], [8.654, 6.069, 10.941], [0.68, 3.733, 4.236], [4.905, 1.096, 11.815], [12.027, 5.76, 3.203], [13.013, 3.483, 12.951], [6.254, 3.458, 8.598], [8.735, 0.543, 3.688], [12.578, 8.015, 13.464], [4.488, 11.292, 8.866], [13.228, 11.31, 1.262], [7.301, 5.484, 3.028], [4.508, 5.974, 2.37], [7.951, 11.189, 4.215], [12.356, 9.38, 10.798], [8.87, 2.986, 0.752]], "Se": [[5.514, 11.503, 3.341], [3.406, 3.546, 4.922], [12.285, 0.33, 1.657], [4.265, 5.314, 11.539], [10.01, 12.701, 10.524], [5.465, 11.498, 1.03], [0.374, 8.445, 7.442], [11.86, 5.603, 0.404], [0.358, 1.785, 7.358], [10.489, 2.462, 2.969], [9.8, 4.379, 6.349], [1.766, 11.338, 8.819], [5.031, 0.351, 9.36], [13.482, 11.618, 6.155], [9.758, 0.288, 6.379], [6.862, 11.658, 6.501], [5.638, 9.691, 7.2], [4.264, 2.003, 7.835], [5.086, 2.264, 3.427], [9.613, 11.784, 2.411], [12.071, 4.54, 9.634], [9.978, 11.495, 7.041], [7.031, 5.874, 8.22], [9.683, 4.219, 9.231], [11.341, 6.185, 6.52], [5.73, 0.372, 0.755], [13.323, 13.332, 11.352], [1.988, 9.631, 1.692], [4.464, 5.641, 4.974], [0.195, 2.201, 1.736], [2.729, 0.502, 5.163], [7.76, 12.021, 10.325], [12.565, 2.212, 9.332], [12.632, 2.129, 5.457], [1.064, 4.788, 6.77], [11.527, 10.741, 3.33], [1.097, 6.267, 3.3], [8.021, 9.794, 9.708], [5.74, 8.03, 1.199], [0.658, 7.911, 9.724], [8.714, 9.851, 13.328], [10.732, 2.197, 12.337], [9.498, 5.416, 13.536], [3.83, 9.429, 5.687], [0.202, 8.495, 2.735], [5.928, 3.666, 1.697], [11.984, 11.624, 8.168], [10.923, 13.465, 12.899], [4.694, 7.444, 10.317], [9.748, 4.53, 3.819], [2.014, 5.126, 1.414], [10.235, 7.828, 7.782], [6.85, 2.044, 5.007], [12.318, 12.791, 4.58], [1.683, 8.596, 13.083], [8.053, 0.506, 0.963], [10.311, 7.96, 2.788], [1.835, 13.367, 9.885], [3.395, 3.072, 12.939], [8.176, 1.231, 7.789], [1.968, 6.969, 6.521], [4.563, 10.915, 11.469], [6.863, 2.664, 11.106], [4.759, 6.578, 8.107], [2.374, 1.076, 1.551], [9.161, 8.756, 4.668], [3.288, 12.632, 12.26], [1.539, 2.869, 11.468], [2.24, 12.914, 3.122], [7.522, 8.56, 11.709], [11.081, 10.118, 12.94], [6.574, 4.698, 12.241], [0.405, 11.208, 12.195], [7.248, 7.433, 4.838], [1.411, 5.03, 10.443], [10.81, 7.352, 10.006]]}}, "run_times": ["melt and quench on the learned potential PET-MAD-S 1.6 (with VASP's single points, to correct its pressure), 6 runs (100 atoms): 3,984 to 4,059 s each on 4 vCPUs (AMD EPYC).", "r²SCAN+rVV10 relaxation in VASP, 6 runs (100 atoms): 1,457 to 2,211 s each on 16 vCPUs (AMD EPYC, Intel Xeon).", "a step, with no result, 4 runs: 94 to 142 s each on 16 vCPUs (AMD EPYC, Intel Xeon).", "r²SCAN+rVV10 elastic constants in VASP, 4 runs (100 atoms): 971 to 1,844 s each on 16 vCPUs (AMD EPYC, Intel Xeon).", "HSE06 levels in VASP, 4 runs (100 atoms): 186 to 367 s each on 16 vCPUs (AMD EPYC, Intel Xeon).", "r²SCAN optical spectrum in VASP, 4 runs (100 atoms): 434 to 795 s each on 16 vCPUs (AMD EPYC).", "r²SCAN+rVV10 elastic constants in VASP, with no result, 2 runs: 217 to 354 s each on 16 vCPUs (AMD EPYC, Intel Xeon)."]}